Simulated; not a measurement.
{"formula": "K2ZrF6", "space_group": "C2/c", "property": "elastic stiffness", "method": {"name": "r²SCAN, from the stresses under strains of about 1% with the atoms relaxed, at 0 K", "program": "dft", "known_error": "In our tests of r²SCAN on semiconductors and insulators without moments, the bulk modulus was typically 6% from the measured one (167 crystals), and the shear modulus 4%, mostly too high (57)."}, "notes": ["The constants are the independent ones, in Voigt's notation, with x along a and y in the plane of a and b.", "The first three moduli are a polycrystal's, as Hill's means of Reuss's and Voigt's bounds, and they give the sound speeds and the Debye temperature. The hydrostatic bulk modulus is a single crystal's, in the limit of zero pressure. The minimum conductivity is Cahill's estimate of what vibrations alone would carry in the same solid fully disordered, at high temperature, and isn't the crystal's.", "An elastically stable crystal can still have unstable vibrations.", "The remaining notes are on the crystal's structure and ground state.", "The gap of a halide in r²SCAN is typically 25 to 35% too narrow, by our tests."], "structure": {"cell": {"a": 6.554, "b": 11.377, "c": 6.937, "beta": 90.96}, "sites": [["K", "8f", 0.0235, 0.157, 0.0031], ["Zr", "4e", 0, 0.4529, 0.25], ["F", "8f", 0.039, 0.4004, 0.9546], ["F", "8f", 0.1909, 0.307, 0.2796], ["F", "8f", 0.209, 0.015, 0.2851]], "relaxed_in": "r²SCAN", "starting_structure": "a measured one from the Crystallography Open Database"}, "values": {"bulk_modulus_GPa": 47.1, "shear_modulus_GPa": 22.1, "young_modulus_GPa": 57.3, "poisson_ratio": 0.3, "elastically_stable": true, "elastic_constants_GPa": {"C11": 95.6, "C12": 27.3, "C13": 30.4, "C22": 70.4, "C23": 31.6, "C33": 89.8, "C44": 18.5, "C55": 23.5, "C66": 20.1, "C15": 0.5, "C25": -8.6, "C35": -7.8, "C46": -7.3}, "density_g_per_cm3": 3.64, "hydrostatic_bulk_modulus_GPa": 45.9, "bulk_modulus_bounds_GPa": [45.9, 48.3], "shear_modulus_bounds_GPa": [20.6, 23.5], "universal_anisotropy_index": 0.76, "bulk_over_shear_modulus": 2.13, "young_moduli_along_x_y_z_GPa": [79.6, 54.2, 70.7], "linear_compressibilities_along_x_y_z_per_TPa": [5.62, 9.91, 6.23], "longitudinal_sound_speed_km_per_s": 4.59, "transverse_sound_speed_km_per_s": 2.46, "mean_sound_speed_km_per_s": 2.75, "debye_temperature_K": 337, "minimum_lattice_thermal_conductivity_W_per_m_K": 0.9}, "measured": ["Measured: density 3.48 g/cm³ (monoclinic, 293 K).", "Measured: density 3.58 g/cm³ (293 K)."], "ground_state": {"method": "r²SCAN", "program": "dft", "energy_above_hull_meV_per_atom": 0, "magnetic_order": "none"}, "run_times": {"this_property": ["r²SCAN relaxation in a fixed cell for the elastic constants, 9 runs (18 atoms, 72 k-points): from 8 s (1 step) to 25 s (6 steps) on 16 vCPUs (AMD EPYC), summing to 2.5 min."]}}